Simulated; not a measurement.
{"formula": "BiSe2", "space_group": "C2/m", "property": "point defect", "of": {"defect": "Se vacancy", "site": ["Se", "4i", 0.4181, 0, 0.0426]}, "method": {"name": "HSE06 supercell at one k-point, with the atoms held where r²SCAN+rVV10 left them after a search in PBEsol, and corrected for its size", "program": "VASP 6.6.1, with our DFT code for the band gap and the permittivities, and pydefect 0.10.1 for the correction", "known_error": "Seven anion vacancies' levels were 0.5 eV from measured ones on average."}, "notes": ["Charges from +2 to −2 were calculated, in a supercell of 48 atoms whose images lie 10.9 Å apart. There, at one mean-value k-point, away from Γ, VASP relaxed eight defect structures with PBEsol, and then, with r²SCAN+rVV10, the best at each charge that the defect held. A relaxation stops, often at its first step in the second functional, once it is predicted to gain under 4 meV more in the first or 8 meV in the second, and that gain is counted. One that runs out of steps may have up to 50 meV left. The size correction (after Kumagai and Oba) uses a static permittivity of 16 to 101 by axis, from our DFT code's perturbation theory with r²SCAN. That functional gives this crystal a direct gap of only 0.54 eV, so the permittivity is a rough one, from a coarse k-mesh that avoids the points of high symmetry. Of two sites it is on the one that is lowest at a charge of 0, by 0.54 eV in PBEsol. Its other charges were started only there, and on another site its levels may differ.", "The remaining notes are on the crystal's structure and ground state.", "A crystal with this formula and space group has been made, but this one began from another, predicted structure, and needn't have the same arrangement of atoms.", "The ground state's two gaps alone don't show whether spin–orbit coupling has inverted the bands.", "Without spin–orbit coupling, the gap in r²SCAN+rVV10 of a compound of Pb, Bi or Po can be far wider than the real one, as it is in PbTe and Bi₂Te₃.", "With spin–orbit coupling a gap in r²SCAN+rVV10 is usually too narrow, unless the bands are inverted, so it needn't be nearer the real one than the gap without."], "caution": "The crystal's structure or ground state is in some doubt; see the notes after the results.", "structure": {"cell": {"a": 10.944, "b": 4.174, "c": 9.276, "beta": 127.7}, "sites": [["Bi", "4i", 0.0419, 0, 0.3251], ["Se", "4i", 0.3126, 0, 0.3795], ["Se", "4i", 0.4181, 0, 0.0426]], "relaxed_in": "r²SCAN+rVV10", "starting_structure": "a calculated one from the Alexandria database"}, "values": {"host_band_gap_eV": 0.79, "stable_charges": [0], "transition_levels": []}, "ground_state": {"method": "r²SCAN+rVV10", "program": "our DFT code", "energy_above_hull_meV_per_atom": 41, "magnetic_order": "none"}, "notes_on_the_results": {"notes": ["VASP then ran HSE06 on one of the defect's structures and on the perfect cell, with the atoms held. Those are the states that were stable in r²SCAN or might become so, and the hybrid hasn't tested any other charge. The valence-band top is the perfect cell's highest level, moved by r²SCAN's step from its k-point to the true top, and the gap of 0.8 eV is HSE06's by our DFT code. These values leave out spin–orbit coupling, which narrows the ground state's gap by 0.36 eV.", "The defect is neutral at every Fermi level, with no level found in the gap. No positive state was found to be stable in the gap. No negative state was found to be stable in the gap.", "Counting from the valence-band top, the study from r²SCAN+rVV10's energies, in the same gap, has no level in the gap.", "At a charge of 0, its nearest Se (at first 2.36 Å away) moves about 0.25 Å inwards.", "The remaining notes are on the crystal's structure and ground state.", "Another structure of this formula, one from the Materials Project in space group C2/m too but with its atoms arranged differently, lies 26 meV per atom below the crystal."]}, "run_times": {"this_property": ["Our DFT code, r²SCAN single point, 2 runs (6 atoms): 7 s (72 k-points) and 15 s (240 k-points) on 4 vCPUs (AMD EPYC).", "Our DFT code, r²SCAN single point with band energies (6 atoms, 160 k-points, bands at 226 k-points): 12 s on 16 vCPUs (AMD EPYC).", "Our DFT code, r²SCAN single point with band energies, 2 runs (6 atoms, 160 k-points): 14 s (bands at 60 k-points) and 18 s (bands at 101 k-points) on 4 vCPUs (AMD EPYC).", "Our DFT code, HSE06 single point with band energies (6 atoms, 108 k-points, bands at 9 k-points): 2.4 min on 16 vCPUs (Intel Xeon).", "Our DFT code, r²SCAN single point with band energies (6 atoms, 135 k-points, bands at 4 k-points): 14 s on 4 vCPUs (Intel Xeon).", "Our DFT code, r²SCAN DFPT permittivity and Born charges with their ground state (6 atoms, 60 k-points): 2.0 min on 16 vCPUs (Intel Xeon).", "Our DFT code, r²SCAN DFPT Γ-point phonons with their ground state (6 atoms, 60 k-points): 3.4 min on 16 vCPUs (Intel Xeon).", "pydefect, finite-size charge corrections, 6 runs: 2 to 3 s each on 4 vCPUs (AMD EPYC), summing to 15 s.", "Its runs, timed or not, include those on the perfect crystal, and the semilocal search for the defect's structures."]}}